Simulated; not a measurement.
{"film": "amorphous In–Ga–Zn oxide (In:Ga:Zn = 2:2:1)", "defect": "one added H", "method": "Plane-wave PAW DFT in VASP 6.6.1, with the potentials In_d, Ga_d_GW, Zn, O and H, at 450 eV, in a periodic amorphous cell of about 72 metal atoms, made self-consistent at the one k-point (¼, ¼, ¼). Each run begins with a rough one in PBEsol, which in a charged cell gives a BRMIX warning, as it starts from neutral atoms. Every run is a single point at a structure that r²SCAN relaxed in our DFT code, in a cell that a learned potential had quenched. A defect's structure is a minimum from a search about one site. It needn't be the lowest there, nor its charge the stable one. The cell has one defect for about 100 O, and a uniform background cancels any charge. Its O are matched to the perfect film's by the least movement, which also names any vacant site, and a distance from the defect is from the nearest of that site and its H. r²SCAN and LAK are meta-GGAs, and HSE06 is a screened hybrid. A quadrupole coupling, as NMR sees it, is C_Q = eQV_zz/h, where V_zz is the largest principal value in size of the electric field gradient at the nucleus, with the atoms at rest and no spin. η is that tensor's asymmetry, from 0 to 1, and near 1 the sign of C_Q means little. Q is 2.85783 for ²H, −25.58 for ¹⁷O, 772 for ¹¹⁵In, 107 for ⁷¹Ga and 122 for ⁶⁷Zn, in mb (Pyykkö, Mol. Phys. 116, 1328, 2018), the last good to 8%. The cores are frozen, so their polarisation is left out. The atoms described are any H, any hydroxyl's O, the nearest metal to any H on metal and, where electrons are trapped, the nearby metal or pair of metals whose spheres gain most s electrons in r²SCAN. Beside an H, those must also match the metals that hold the electrons in our DFT code. If that leaves no O or no metal, the most changed one is added, which is that within 4 Å whose 1s level the defect moves most, up or down. In, Ga and Zn count as bonded to O within 2.65, 2.35 and 2.5 Å, and to H within 2.45, 2.2 and 2.25, and H to O within 1.3.", "film's_making": "The film is modelled by 8 cubic, periodic and stoichiometric cells of 168 atoms, with no surface and no hydrogen of their own. A learned potential cooled each from a melt, at 10 K/ps from 1,900 to 700 K, at no pressure. r²SCAN relaxed the cells to zero pressure, though a cube keeps a shear stress of about 1 GPa, and aged them: it put a vacancy (neutral, and +2) or a proton at each O, or a hydride beside each metal atom, relaxed, undid that and relaxed again, and kept any form that was over 0.04 eV lower with no O–O or metal–metal bond. A wider search can still find lower ones. A sputtered or ALD film isn't made so, and its structure may differ.", "known_errors": "Against PySCF's r²SCAN with all electrons in 11 small molecules, the gradients at In, Ga and Zn were on average 10 to 12% too small with the usual potentials, and 2 to 4% with semicore ones, which free the next s and p shells. With either they were about 4% too small at O, and 3% too large at H. In four cells of amorphous InGaZnO₄, semicore potentials raised In's by 10%, Ga's by 9% and Zn's by 4%. No value here is corrected for that. In five defects' cells with the usual potentials, a cutoff of 600 eV or four k-points moved an element's in r²SCAN by under 1% on average. No larger cell was tried, and no second code has repeated a film.", "lab_check": "Against seven measured couplings of Zn, Ga and O in crystalline oxides and hydroxides, r²SCAN's median miss was 20%, which misses our bar of 15%, LAK's 20% and HSE06's 18%. r²SCAN's were 20 to 26% too small at three Ga, 43% at the one Zn, and up to 17% too large at three O. With semicore potentials, which we tried afterwards, its median miss was 18%. We found none at In or H, or in a film.", "series": "Quadrupole couplings: added H atoms in amorphous In–Ga–Zn oxide (In:Ga:Zn = 2:2:1)", "cell": {"name": "cell 3, site 164", "atoms_with_no_defect": "In28 Ga28 Zn14 O98", "side_Å": 12.84, "film's_density_g/cm³": 5.88}, "charge": "−1", "hydrogen_is": "a hydroxyl", "atoms_within_4_Å_of_the_defect_or_described_below,_by_their_numbers_in_this_cell,_xyz_in_Å": "H 168: 0.00 0.00 0.00; O 167: 0.31 -0.86 -0.31; O 157: -0.41 2.07 -0.20; Zn 69: -1.87 1.06 -1.03; Zn 63: 2.26 -1.12 0.37; O 110: 2.28 0.79 0.86; In 18: 0.89 2.07 1.61; In 17: -0.59 -2.79 0.30; O 93: -1.48 -0.36 -2.45; In 19: 0.47 -1.18 -2.61; O 148: -0.12 0.81 3.02; O 164: -3.19 0.45 0.22; O 112: 2.30 -1.77 -1.69; Ga 52: 0.65 3.23 -1.17; O 78: 1.94 2.15 -1.96; O 96: -0.09 -3.20 -1.79; O 87: -2.78 -2.43 -0.53; O 100: 1.46 -3.52 0.46; Ga 35: -2.73 -1.65 -2.22; In 12: -1.26 -2.33 2.97; In 0: 3.44 2.01 -0.33", "about_this_form": ["Its H is bonded as at charge +1, and metals nearby trap the two further electrons. Except in Ga-rich films with no In, such forms nearly always lie over their site's form at +1 in HSE06, even with the Fermi level at the conduction edge.", "The film doesn't go back once this defect is undone, so its changes include a lasting rearrangement."], "nuclei": [{"nucleus": "²H of atom 168", "is": "a hydroxyl's H", "neighbours_(and_how_many_O_each_metal_has)": "nearest O at 0.969 and 2.12 Å; its O has Zn at 2.07 Å (4 O), In at 2.22 Å (5 O), In at 2.32 Å (6 O)", "C_Q_MHz": {"r²SCAN": 0.286, "LAK": 0.286, "HSE06": 0.288}, "η": {"r²SCAN": 0.04, "LAK": 0.05, "HSE06": 0.05}}, {"nucleus": "¹⁷O of atom 167", "is": "a hydroxyl's O", "neighbours_(and_how_many_O_each_metal_has)": "Zn at 2.07 Å (4 O), In at 2.22 Å (5 O), In at 2.32 Å (6 O); H at 0.969 Å", "from_the_defect_Å": 0.97, "in_the_perfect_film": "In at 2.06 Å (5 O), Zn at 2.11 Å (4 O), In at 2.13 Å (5 O)", "moved_from_there_Å": 1.98, "in_the_perfect_film_in_r²SCAN": {"C_Q_MHz": 6.1, "η": 0.29}, "C_Q_MHz": {"r²SCAN": -6.18, "LAK": -6.44, "HSE06": -6.27}, "η": {"r²SCAN": 0.12, "LAK": 0.12, "HSE06": 0.13}}, {"nucleus": "¹¹⁵In of atom 12", "is": "a metal with a share of the trapped electrons", "neighbours": "O at 2.16, 2.17, 2.26 and 2.27 Å; nearest metal In at 2.79 Å", "from_the_defect_Å": 3.98, "in_the_perfect_film": "O at 2.06, 2.12, 2.13, 2.13 and 2.26 Å; nearest metal In at 3.09 Å", "moved_from_there_Å": 0.16, "s_electrons_gained_in_r²SCAN": 0.16, "in_the_perfect_film_in_r²SCAN": {"C_Q_MHz": 282, "η": 0.61}, "C_Q_MHz": {"r²SCAN": -268, "LAK": -282, "HSE06": -288}, "η": {"r²SCAN": 0.95, "LAK": 0.88, "HSE06": 0.92}}, {"nucleus": "¹¹⁵In of atom 17", "is": "a metal with a share of the trapped electrons", "neighbours": "O at 2.18, 2.19, 2.22, 2.23 and 2.37 Å; nearest metal In at 2.79 Å", "from_the_defect_Å": 2.87, "in_the_perfect_film": "O at 2.06, 2.11, 2.12, 2.15 and 2.40 Å; nearest metal In at 3.09 Å", "moved_from_there_Å": 0.32, "s_electrons_gained_in_r²SCAN": 0.05, "in_the_perfect_film_in_r²SCAN": {"C_Q_MHz": -298, "η": 0.44}, "C_Q_MHz": {"r²SCAN": -175, "LAK": -190, "HSE06": -188}, "η": {"r²SCAN": 0.63, "LAK": 0.56, "HSE06": 0.61}}], "other_atoms_within_4_Å": {"columns": "the atom (and its neighbours), its distance from the defect in Å, C_Q in MHz in the perfect film in r²SCAN, the same here in r²SCAN, LAK and HSE06, and η here in r²SCAN", "rows": ["O 157 (InGaZn) 2.11 5.03 5.12 4.82 5.30 0.17", "Zn 69 (4 O) 2.39 20.9 18.9 19.3 19.4 0.52", "Zn 63 (4 O) 2.55 20.7 34.0 34.9 34.4 0.54", "O 110 (In2Zn) 2.57 5.67 5.70 5.27 5.95 0.44", "In 18 (6 O, was 4 O) 2.77 349 -340 -338 -359 0.70", "O 93 (InGaZn) 2.88 5.73 5.52 5.19 5.67 0.47", "In 19 (6 O, was 5 O) 2.90 -179 -189 -188 -200 0.60", "O 148 (In2Ga) 3.13 3.98 3.97 3.69 4.16 0.51", "O 164 (InZn2) 3.23 4.87 4.91 4.50 5.14 0.70", "O 112 (In3Zn, was In3) 3.36 4.48 2.99 2.83 3.13 0.58", "Ga 52 (4 O) 3.50 -13.5 -14.0 -14.1 -14.7 0.86", "O 78 (InGa2) 3.50 4.43 4.65 4.26 4.92 0.45", "O 96 (In3Ga) 3.67 -2.83 -1.99 -1.91 -2.03 0.67", "O 87 (In3Ga) 3.73 1.01 1.09 1.04 1.17 0.89", "O 100 (In2Zn) 3.84 4.10 -3.83 -3.66 -3.93 0.78", "Ga 35 (4 O) 3.89 22.8 22.3 22.5 23.2 0.77", "In 0 (6 O) 4.00 -149 -241 -239 -255 0.79"]}, "run_times": ["r²SCAN ground state, with core levels and field gradients, in VASP, 2 runs (168 to 169 atoms): 545 to 775 s each on 16 vCPUs (AMD EPYC, Intel Xeon).", "LAK ground state, with core levels and field gradients, in VASP (169 atoms): 864 s on 16 vCPUs (AMD EPYC).", "HSE06 ground state, with core levels and field gradients, in VASP (169 atoms): 3,702 s on 16 vCPUs (AMD EPYC)."]}